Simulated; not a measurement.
{"formula": "Ca2Zn6Al", "space_group": "P-3m1", "property": "Bader charges", "method": {"name": "r²SCAN, with Bader's analysis of the density", "program": "our DFT code", "known_error": "In our tests on over 100 crystals, our DFT code's and VASP's mean charges of an element differed by 0.01 e in the median, and by about 0.3 e at most, in perchlorates, where our DFT code's match a calculation with all the electrons."}, "notes": ["A Bader charge is not an oxidation state: in a salt it's usually smaller, and in an alloy it also counts how the atoms share the space.", "Our own script averages the atoms' charges, and gives any maximum of the density on a bond between two like atoms of a non-metal or metalloid to those atoms.", "Electrons between the atoms, as in an electride, count as an atom's unless the density has a maximum there."], "values": {"mean_charges_e": {"Ca": 1.34, "Zn": -0.47, "Al": 0.13}, "mean_basin_volumes_Å3": {"Ca": 14.1, "Zn": 19.8, "Al": 19.4}}, "structure": {"cell": {"a": 5.653, "c": 6.005}, "sites": [["Ca", "2d", "1/3", "2/3", 0.1406], ["Zn", "6i", 0.1769, 0.8231, 0.6569], ["Al", "1a", 0, 0, 0]], "relaxed_in": "r²SCAN", "starting_structure": "a calculated one from the Alexandria database"}, "ground_state": {"method": "r²SCAN", "program": "our DFT code", "energy_above_hull_meV_per_atom": 44, "magnetic_order": "none"}, "run_times": {"this_property": ["Our DFT code, r²SCAN single point with Bader charges (9 atoms, 675 k-points): 27 s on 4 vCPUs (AMD EPYC)."]}}